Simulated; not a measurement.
{"formula": "Y2BiO2", "space_group": "I4/mmm", "property": "dilute substitutional solute", "of": {"solute": "Sr"}, "method": {"name": "r²SCAN supercell, relaxed in a fixed cell and corrected for its strain", "program": "dft", "known_error": "In pure non-magnetic metals, plain r²SCAN missed 22 measured heats of solution by 0.13 eV on average and up to 0.5, 32 changes of volume by 0.6 Å³ and up to 3.8, with transition metals' the worst, and 18 bindings with a vacancy by 0.07 eV and up to 0.2, and all three heats at saturation were 0.3 to 0.7 eV too high; no compound was checked."}, "notes": ["One atom of Sr took the place of one of Y or Bi or O in a supercell of 60 atoms that repeats every 10.9 Å, and the atoms were relaxed in the fixed cell. Each of three unlike sites was calculated.", "No site between the atoms was calculated. Each relaxation kept its starting symmetry, so a lower form with less would have been missed. Zero-point motion and the entropy of vibrations are left out.", "The values leave out spin–orbit coupling."], "values": {"replaces": "Y", "heat_of_solution_from_its_element_eV": -1.29, "chemical_potential_of_the_replaced_atom_for_that_heat_from_its_element_eV": -2.72, "heat_of_solution_at_saturation_eV": 0.81, "change_of_volume_Å3_per_solute_atom": 11.8}, "structure": {"cell": {"a": 3.869, "c": 13.491}, "sites": [["Y", "4e", 0, 0, 0.3314], ["Bi", "2a", 0, 0, 0], ["O", "4d", 0, 0.5, 0.25]], "relaxed_in": "r²SCAN", "starting_structure": "a calculated one from the Materials Project"}, "ground_state": {"method": "r²SCAN", "program": "dft", "energy_above_hull_meV_per_atom": 0, "magnetic_order": "none"}, "notes_on_the_results": {"notes": ["Its heat of solution on Y is −1.29 eV, counted from fcc Sr (space group Fm-3m, ferromagnetic in r²SCAN, unlike the real metal; the moments lower it by about 8 meV per atom), so dissolving it gives off heat. That is for the growth of the host that favours the solute most, with a chemical potential, counted from the element at 0 K, of −2.72 eV for Y, in equilibrium with elemental Bi and solid Y₂O₃ from the Materials Project. It would be 0.52 eV on Bi and 4.01 eV on O, in the growth that favours each. So those differences aren't site preferences. In a growth in which the host is poorest in Y, the Sr prefers the site of Y to that of Bi by 2.74 eV. In a growth in which the host is poorest in Bi, the Sr prefers the site of Y to that of Bi by 0.42 eV. In a growth in which the host is poorest in O, the Sr prefers the site of Y to that of Bi by 0.42 eV. At saturation the heat on Y is 0.81 eV, with chemical potentials, counted from the elements at 0 K, of −1.91 eV for Sr and −2.52 eV for Y, in equilibrium with solid Y₂O₃ from the Materials Project and solid Sr₂Bi₃ from the Materials Project. The higher that is, the less dissolves.", "Relaxing moves the nearest atoms: 4 O by 0.09 Å outwards on average. By the cell's stress and the host's bulk modulus, each atom of Sr would swell the crystal by 11.8 Å³, or 59% of a mean atom's volume. For the fixed cell's strain, 0.02 eV has been taken off its energy there. No moment was put on the solute."]}, "run_times": {"this_property": ["Choice of a supercell: 2 s on 16 vCPUs (AMD EPYC).", "r²SCAN single point, 8 runs: from 24 s (5 atoms, 1,728 k-points) to 2.8 min (60 atoms, 144 k-points) on 16 vCPUs (AMD EPYC), summing to 13 min.", "r²SCAN relaxation in a fixed cell, 6 runs (60 atoms, 16 k-points): from 29 s (5 steps) to 77 s (9 steps) on 16 vCPUs (AMD EPYC), summing to 5.1 min.", "Together these used 4.8 vCPU-hours.", "Its runs, timed or not, include those on the perfect crystal, but not any shared ones behind its elements' energies and its competing phases."]}}